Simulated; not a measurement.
{"formula": "AgCuAs2O6", "space_group": "C2/c", "property": "orbital make-up of the electronic states", "method": {"name": "r²SCAN, with Löwdin's projections of the states", "program": "our DFT code", "known_error": "In our tests on 61 crystals, our DFT code and VASP agreed within 0.05 eV on a centre and 1 point on a share nine times in ten, but another choice of orbitals often changes a share by 10 to 60% of itself, and typically moves a centre by 0.1 eV, or by 0.3 for an early metal's d and 0.7 for a metal's p."}, "notes": ["Our DFT code projects the states on free atoms' orbitals, made orthogonal by Löwdin's method, and our own script averages over energy, so counts and shares are approximate.", "A shell's centre is the mean energy of the middle 80% of its filled states, over all its element's atoms, and its marks are the means around their 10% and 90% points. Its count includes its share of the bonds, so a formally empty shell has one too.", "What a shell has below the lowest energy that is counted, as in the 2s bands of N, O and F, is left out, so its count can be short.", "Energies are from the valence-band top, and states are counted down to −12 eV, or −17 for As 4s. A shell may have gaps between its marks, so its centre is a mean and needn't be a level. Weight in a distant band can pull a mark far out, and the centre too.", "The shares of the highest filled and the lowest empty state are means over any states that are degenerate with them. Those within 0.3 eV can differ, since a flatter band nearby can outweigh that state.", "The rest of the states lies in shells that aren't named, such as most elements' outer s, or in no orbital, as between the atoms. Most metals' empty p shells aren't projected on, so their neighbours' counts and shares take in part of that weight.", "The remaining notes are on the crystal's structure and ground state.", "r²SCAN binds monovalent Cu in oxides too weakly against divalent Cu and the metal, by about 0.1 eV for each Cu atom in our test against measurement. So it makes Cu₂O unstable against CuO and Cu, though the real one is stable.", "r²SCAN puts Cu's and Ag's filled d levels too high, so such a compound's gap is typically 0.8 to 1.5 eV too narrow, and can close."], "values": {"filled_shells": {"Ag 4d": {"electrons_per_atom": 9.9, "centre_eV": -2.35, "lower_mark_eV": -4.2, "upper_mark_eV": -1.4}, "Cu 3d": {"electrons_per_atom": 9.7, "centre_eV": -0.5, "lower_mark_eV": -2.1, "upper_mark_eV": -0.1}, "As 4s": {"electrons_per_atom": 0.6, "centre_eV": -11.35, "lower_mark_eV": -13.2, "upper_mark_eV": -5.9}, "As 4p": {"electrons_per_atom": 1.2, "centre_eV": -7.31, "lower_mark_eV": -9.2, "upper_mark_eV": -3.9}, "O 2p": {"electrons_per_atom": 4.8, "centre_eV": -5.19, "lower_mark_eV": -8.3, "upper_mark_eV": -3.0}}, "shares_within_0.3_eV_of_the_valence_band_top_percent": {"Cu 3d": 73, "O 2p": 10, "As 4p": 1, "As 4s": 1, "Ag 4d": 1, "the rest": 13}, "shares_within_0.3_eV_of_the_conduction_band_bottom_percent": {"Cu 3d": 26, "As 4s": 21, "O 2p": 18, "Ag 4d": 1, "As 4p": 1, "the rest": 33}, "shares_of_the_highest_filled_state_percent": {"Cu 3d": 75, "O 2p": 12, "As 4p": 1, "Ag 4d": 1, "the rest": 10}, "shares_of_the_lowest_empty_state_percent": {"Cu 3d": 41, "As 4s": 17, "O 2p": 14, "Ag 4d": 1, "As 4p": 1, "the rest": 27}}, "structure": {"cell": {"a": 10.716, "b": 10.468, "c": 5.182, "beta": 106.85}, "sites": [["Ag", "4e", 0, 0.0991, 0.25], ["Cu", "4e", 0, 0.7402, 0.25], ["As", "8f", 0.2007, 0.4125, 0.2078], ["O", "8f", 0.1198, 0.2787, 0.0983], ["O", "8f", 0.1382, 0.0901, 0.6966], ["O", "8f", 0.1404, 0.4618, 0.4753]], "relaxed_in": "r²SCAN", "starting_structure": "a calculated one from the Alexandria database"}, "ground_state": {"method": "r²SCAN", "program": "our DFT code", "energy_above_hull_meV_per_atom": 97, "magnetic_order": "none"}, "run_times": {"this_property": ["Our DFT code, r²SCAN single point with density of states (20 atoms, 96 k-points, 704-point k-mesh for the density of states): 45 s on 16 vCPUs (AMD EPYC)."]}}